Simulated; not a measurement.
{"formula": "ZnGa2Te4", "space_group": "I-4", "property": "point defect", "of": {"defect": "interstitial H"}, "method": {"name": "HSE06 supercell at one k-point, with the atoms held where r²SCAN+rVV10 left them after a search in PBEsol, and corrected for its size", "program": "VASP 6.6.1, with our DFT code for the band gap and the permittivities, and pydefect 0.10.1 for the correction", "known_error": "Hydrogen's levels were 0.09 eV from measured ones on average in eight semiconductors."}, "notes": ["Charges from +1 to −1 were calculated, in a supercell of 56 atoms whose images lie 11.9 Å apart. There, at one mean-value k-point, away from Γ, VASP relaxed ten defect structures with PBEsol, and then, with r²SCAN+rVV10, the best at each charge that the defect held. A relaxation stops, often at its first step in the second functional, once it is predicted to gain under 4 meV more in the first or 8 meV in the second, and that gain is counted. One that runs out of steps may have up to 50 meV left. The size correction (after Kumagai and Oba) uses a static permittivity of 11.4 to 11.9 by axis.", "Only its likeliest places were calculated, so a lower one may have been missed. Only the nearest neighbours are listed, so longer bonds may be left out.", "The remaining notes are on the crystal's structure and ground state.", "The gap in r²SCAN+rVV10 is typically 20 to 30% too narrow, by our tests.", "With spin–orbit coupling a gap in r²SCAN+rVV10 is usually too narrow, so it needn't be nearer the real one than the gap without."], "values": {"host_band_gap_eV": 1.8, "stable_charges": [1, -1], "transition_levels": [{"charges": "+1/-1", "above_valence_band_eV": 1.11, "below_conduction_band_eV": 0.69}]}, "structure": {"cell": {"a": 5.971, "c": 11.811}, "sites": [["Zn", "2a", 0, 0, 0], ["Ga", "2b", 0, 0, 0.5], ["Ga", "2c", 0, 0.5, 0.25], ["Te", "8g", 0.2327, 0.2645, 0.6335]], "relaxed_in": "r²SCAN+rVV10", "starting_structure": "a calculated one from the Materials Project"}, "ground_state": {"method": "r²SCAN+rVV10", "program": "our DFT code", "energy_above_hull_meV_per_atom": 0, "magnetic_order": "none"}, "notes_on_the_results": {"notes": ["VASP then ran HSE06 on three of the defect's structures and on the perfect cell, with the atoms held. Those are the states that were stable in r²SCAN or might become so, and the hybrid hasn't tested any other charge. The valence-band top is the perfect cell's highest level, moved by r²SCAN's step from its k-point to the true top, and the gap of 1.8 eV is HSE06's by our DFT code. These values leave out spin–orbit coupling, which narrows the ground state's gap by 0.27 eV.", "As the Fermi level rises through the gap, the defect's charge goes from +1 to −1. (+1/−1) lies 1.11 eV above the valence-band top and 0.69 eV below the conduction-band bottom. It takes more than one electron at once (negative U), and there the charge 0 lies 0.57 eV higher.", "Counting from the valence-band top, the study from r²SCAN+rVV10's energies, in the same gap, has (+1/−1) at 1.00 eV.", "At a charge of +1, it has 1 Te at 1.70 Å. At a charge of −1, it has 1 Ga at 1.60 Å, and one Ga atom has moved 1.0 Å towards it."]}, "run_times": {"this_property": ["Our DFT code, r²SCAN single point, 2 runs (7 atoms): 6 s (4×4×4 k-mesh) and 13 s (200 k-points) on 4 vCPUs.", "Our DFT code, r²SCAN single point with band energies, 2 runs (7 atoms, 4×4×4 k-mesh): 8 s (bands at 27 k-points) and 18 s (bands at 62 k-points) on 4 vCPUs.", "Our DFT code, HSE06 single point with band energies (7 atoms, 75 k-points, bands at 4 k-points): 1.8 min on 16 vCPUs (AMD EPYC).", "Our DFT code, r²SCAN single point with band energies (7 atoms, 5×5×5 k-mesh, bands at 4 k-points): 9 s on 4 vCPUs (AMD EPYC).", "Our DFT code, r²SCAN DFPT Γ-point phonons, permittivity and Born charges with their ground state (7 atoms, 75 k-points, 7×7×7 k-mesh for the density and further k-points of its own for the field's response): 65 s on 16 vCPUs (AMD EPYC).", "pydefect, finite-size charge corrections, 15 runs: 2 to 3 s each on 4 vCPUs, summing to 35 s.", "Its runs, timed or not, include those on the perfect crystal, and the semilocal search for the defect's structures."]}}